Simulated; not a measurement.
{"formula": "Na2RaFeV2O8", "space_group": "C2/m", "property": "effective masses", "method": {"name": "r²SCAN+U without spin–orbit coupling or phonons, as the bare bands' conductivity masses, averaged over each edge's carriers at 300 K", "program": "The DFT code and BoltzTraP2 26.3.1"}, "notes": ["A carrier's mass is the harmonic mean over directions.", "The distance to the next band is the least at one k-point, among the states within 0.1 eV of the edge.", "A density-of-states mass is that of one band with both spins which would hold as many carriers.", "The moments are held in their order, which a real crystal may have lost at 300 K. Another order, even of nearly the same energy, can halve or double a heavy mass.", "These masses can depend strongly on the U, and with the same U two codes differed by a quarter in one of our tests. Real carriers in such a crystal may hop as small polarons, which are left out.", "Coordinates of k are in the reciprocal axes of the conventional cell.", "The remaining notes are on the crystal's structure and ground state.", "Nearly all the compounds of Ra from which the hull is built are copies of like elements' compounds, so a missing competing phase is likelier than usual.", "In our tests on oxides, the gap in r²SCAN with a U missed measured ones by 0.5 eV on average, and was about as often too wide as too narrow.", "r²SCAN+U can choose the wrong magnetic order, or give one to a crystal that really has none.", "With a U, an order of the d orbitals can distort a crystal far more than it really does."], "caution": "Some of these results are doubtful; see the notes after them.", "structure": {"cell": {"a": 9.825, "b": 5.595, "c": 7.167, "beta": 90.02}, "sites": [["Na", "4i", 0.3363, 0, 0.6674], ["Ra", "2a", 0, 0, 0], ["Fe", "2c", 0, 0, 0.5], ["V", "4i", 0.333, 0, 0.2337], ["O", "4i", 0.1701, 0, 0.3179], ["O", "4i", 0.3349, 0, 0.9973], ["O", "8j", 0.0856, 0.2528, 0.6784]], "relaxed_in": "r²SCAN+U (U = 2.5 eV on Fe and 1 eV on V)", "starting_structure": "a guess, made by putting other elements into another crystal's structure, with its cell estimated from like compounds, by learned potentials and a fit to DFT's volumes"}, "values": {"electron_mass_mₑ": 3.5, "electron_masses_by_direction_mₑ": {"along b": 1.6, "at 13° from the normal to the bc plane": 7.1, "at 13° from c": 11}, "electron_density_of_states_mass_mₑ": 2.4, "effective_density_of_conduction_states_at_300_K_per_cm3": 9.2e+19, "conduction_bottom_at": "Γ", "distance_to_the_next_conduction_band_of_its_spin_eV": 0.16, "distance_to_the_conduction_bottom_of_the_other_spin_eV": 0.2, "hole_mass_mₑ": 3.5, "hole_masses_by_direction_mₑ": {"along a": 1.9, "along b": 4.3, "along c": 9.2}, "hole_density_of_states_mass_mₑ": 2.3, "effective_density_of_valence_states_at_300_K_per_cm3": 8.6e+19, "valence_top_at": "zone-boundary point k = (1, 0, −0.5)", "distance_to_the_next_valence_band_of_its_spin_eV": 2.27, "distance_to_the_valence_top_of_the_other_spin_eV": 1.71}, "ground_state": {"method": "r²SCAN+U", "program": "dft", "energy_above_hull_meV_per_atom": 0, "magnetic_order": "ferromagnetic", "kind_of_order_is_decided_in_this_method": false}, "notes_on_the_results": {"notes": ["The remaining notes are on the crystal's structure and ground state.", "The crystal's relaxation began in space group P-3m1 with 14 atoms in the primitive cell, and didn't keep that symmetry.", "The magnetic order is undecided, since the lowest states are too close to rank with confidence.", "The gap depends on the order: in r²SCAN+U and on the same k-points, another state, with opposed spins and no net moment, has a gap that is 0.07 eV wider."], "on_the_method": {"known_error": "We have no test on magnets or on bands as narrow as its electrons' and holes', whose masses depend strongly on the functional and the U, and whose real carriers often hop as small polarons."}}, "run_times": {"this_property": ["r²SCAN+U single point with band energies, 5 runs (14 atoms, 240 k-points, spin-polarised): from 32 s (bands at 72 k-points) to 1.8 min (bands at 259 k-points) on 16 vCPUs, summing to 4.8 min.", "BoltzTraP2, band interpolation and Boltzmann transport (14 atoms, 8 bands, 584 irreducible k-points): 6 s on 4 vCPUs (AMD EPYC).", "Together these used 78 vCPU-minutes."]}}